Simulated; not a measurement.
{"formula": "Rb5F6", "space_group": "C2/m", "property": "plasma frequency and Fermi velocity", "method": {"name": "r²SCAN", "program": "The DFT code and BoltzTraP2 26.3.1", "known_error": "In our tests on 28 metals, its plasma frequencies missed the measured ones by 13% in the median and were mostly too high, most of all in the magnets Fe and FeSn, at 1.7 and 2.6 times the measured."}, "notes": ["BoltzTraP2 interpolated the bands from 644 irreducible k-points. The sums over the Fermi surface are at 300 K, without spin–orbit coupling. The plasma frequency is Drude's, unscreened. All electrons are taken to have one mean free path λ, which isn't calculated. Correlations that make electrons heavier are left out.", "These are the figures of the magnetic order that is given, and can change much with that order.", "The remaining notes are on the crystal's structure and ground state.", "r²SCAN can give a metal moments that are too large, or that the real one lacks, and can choose the wrong order."], "caution": "Some of these results are doubtful; see the notes after them.", "structure": {"cell": {"a": 6.932, "b": 12.175, "c": 6.753, "beta": 107.32}, "sites": [["Rb", "2a", 0, 0, 0], ["Rb", "4g", 0, 0.3472, 0], ["Rb", "4h", 0, 0.1701, 0.5], ["F", "4i", 0.2269, 0, 0.7514], ["F", "8j", 0.2279, 0.1803, 0.2276]], "relaxed_in": "r²SCAN", "starting_structure": "a calculated one from the Alexandria database"}, "values": {"plasma_frequency_eV": 0.77, "rms_fermi_velocity_1e5_m_per_s": 0.61, "resistivity_times_mean_free_path_1e-16_ohm_m2": 64.4, "lowest_plasma_frequency_eV": 0.11, "highest_plasma_frequency_eV": 1.33, "resistivity_times_mean_free_path_along_best_axis_1e-16_ohm_m2": 22.6, "resistivity_times_mean_free_path_along_worst_axis_1e-16_ohm_m2": null, "spin_polarisation_of_current_percent": -100}, "ground_state": {"method": "r²SCAN", "program": "dft", "energy_above_hull_meV_per_atom": 87, "magnetic_order": "ferromagnetic", "kind_of_order_is_decided_in_this_method": false}, "notes_on_the_results": {"notes": ["The plasma frequency is 1.33 eV along [10−1], 0.14 along [101] and 0.11 along b, with a root mean square of 0.77.", "The resistivity times λ is 22.6 × 10⁻¹⁶ Ω m² along [10−1], 666 at 2° from [101] and 1100 along b, with a harmonic mean of 64.4. A product of over 999 isn't given as a value, since it is only rough, and the k-mesh's noise can make it far too low.", "The mean plasma frequency is 0.00 eV for the majority spin and 0.77 eV for the minority spin, which add in squares. In these sums the two spins have 0.00 and 1.50 states per eV and atom. With one relaxation time, the current's spin polarisation is 100%, in favour of the minority spin.", "A plasma frequency under 0.2 eV may be mostly the k-mesh's noise.", "Its free electrons move almost only along one direction. Such a metal often opens a gap by a Peierls distortion, which needs a larger cell or less symmetry than the relaxation allows.", "The remaining notes are on the crystal's structure and ground state.", "The magnetic order is undecided, since the lowest states are too close to rank with confidence.", "The crystal's carriers and moments are those of holes in its anions' p bands. A functional without exact exchange spreads such holes too far, and so can a hybrid on the same symmetric structure. A real crystal would probably trap them, on single anions or in bonds between two, and not be a magnetic metal."]}, "run_times": {"this_property": ["r²SCAN single point with band energies, 5 runs (11 atoms, 320 k-points, spin-polarised): from 31 s (bands at 94 k-points) to 58 s (bands at 320 k-points) on 16 vCPUs (Intel Xeon), summing to 3.7 min.", "BoltzTraP2, band interpolation and Boltzmann transport, 3 runs (11 atoms, 20 bands): from 5 s (94 irreducible k-points) to 12 s (644 irreducible k-points) on 4 vCPUs (AMD EPYC), summing to 23 s.", "Together these used 60 vCPU-minutes."]}}